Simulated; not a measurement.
{"series": "Loss of NH2 from B(NH2)2Z as a radical, in the gas", "what_changes": "the ligand Z, which stays", "about": "These values are gathered from the members' own records, and the series may have further members that aren't given here. A pair of members is compared in the methods that have both. The methods disagree on it if two put it in opposite orders, each by more than any stated margin, and it's otherwise too close to tell if one is within that margin. Signs are counted likewise. A percentage is null where the mean size is within the margin. Agreement between methods doesn't show that they're right.", "quantities": [{"quantity": "the reaction's enthalpy at 298 K, in kJ/mol", "methods_and_checks": ["Single points, in Gaussian bases, on PBE0-D3(BJ) structures, with shared vibrational and spin–orbit terms. CCSD(T) is in a triple-zeta basis, with MP2's correction to quadruple zeta. A member may never have been made. The check that follows covers only the members that are marked as within it. On 36 measured main-group bond enthalpies (nearly all to H, halogens or alkyls, and none of them to Ga or In), ωB97M-V is off by a mean of 10 kJ/mol (3.1%), and passes the marks that were set beforehand."], "members": [{"member": "BMe(NH2)2 (Z = Me)", "ωB97M-V": 539.7, "PBE0-D3(BJ)": 518.6, "r²SCAN-D4": 501.4, "ωB97M(2)": 537.9, "CCSD(T)": 528.4}, {"member": "BCl(NH2)2 (Z = Cl)", "ωB97M-V": 546.6, "PBE0-D3(BJ)": 524.8, "r²SCAN-D4": 506.9, "ωB97M(2)": 543.5, "CCSD(T)": 532.8}, {"member": "B(NH2)3 (Z = NH2, amido)", "ωB97M-V": 527.4, "PBE0-D3(BJ)": 504.5, "r²SCAN-D4": 487.5, "ωB97M(2)": 524.6, "CCSD(T)": 516.0}, {"member": "B(NH2)2(NMe2) (Z = NMe2, dimethylamido)", "ωB97M-V": 523.1, "PBE0-D3(BJ)": 498.8, "r²SCAN-D4": 481.8, "ωB97M(2)": 518.5, "CCSD(T)": 510.0}], "agreement": {"margin": 4.0, "all methods": {"on_each_member's_sign": {"agree": 4, "disagree": 0}, "on_each_pair's_order": {"agree": 6, "disagree": 0}}, "PBE0-D3(BJ) against ωB97M-V": {"on_each_member's_sign": {"agree": 4, "disagree": 0}, "on_each_pair's_order": {"agree": 6, "disagree": 0}, "mean_difference": -22.5, "mean_absolute_difference_as_percent_of_the_mean_size": 4.2, "mean_absolute_difference_in_changes_between_members_as_percent_of_their_mean_size": 12.9}, "r²SCAN-D4 against ωB97M-V": {"on_each_member's_sign": {"agree": 4, "disagree": 0}, "on_each_pair's_order": {"agree": 6, "disagree": 0}, "mean_difference": -39.8, "mean_absolute_difference_as_percent_of_the_mean_size": 7.5, "mean_absolute_difference_in_changes_between_members_as_percent_of_their_mean_size": 11.1}, "ωB97M(2) against ωB97M-V": {"on_each_member's_sign": {"agree": 4, "disagree": 0}, "on_each_pair's_order": {"agree": 6, "disagree": 0}, "mean_difference": -3.08, "mean_absolute_difference_as_percent_of_the_mean_size": 0.6, "mean_absolute_difference_in_changes_between_members_as_percent_of_their_mean_size": 10.5}, "CCSD(T) against ωB97M-V": {"on_each_member's_sign": {"agree": 4, "disagree": 0}, "on_each_pair's_order": {"agree": 6, "disagree": 0}, "mean_difference": -12.4, "mean_absolute_difference_as_percent_of_the_mean_size": 2.3, "mean_absolute_difference_in_changes_between_members_as_percent_of_their_mean_size": 11.1}}}, {"quantity": "the length of the bond that breaks, in Å", "methods_and_checks": ["Relaxed in PBE0-D3(BJ), in the DFT code. On 33 measured gas-phase bond lengths, PBE0-D3(BJ) is off by a mean of 0.009 Å (0.5%), and passes the marks that were set beforehand."], "members": [{"member": "BMe(NH2)2 (Z = Me)", "PBE0-D3(BJ)": 1.416}, {"member": "BCl(NH2)2 (Z = Cl)", "PBE0-D3(BJ)": 1.404}, {"member": "B(NH2)3 (Z = NH2, amido)", "PBE0-D3(BJ)": 1.426}, {"member": "B(NH2)2(NMe2) (Z = NMe2, dimethylamido)", "PBE0-D3(BJ)": 1.43}]}]}